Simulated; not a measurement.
{"formula": "Sc5Au4Zn", "space_group": "P4/mmm", "property": "optical response and colour of a metal", "method": {"name": "r²SCAN", "program": "dft", "known_error": "In our tests on 21 metals, its reflectance near 633 nm missed the measured one by 4 percentage points in the median, but by 19 to 28 in copper, TiN and AuAl₂, and in an earlier test by 38 in VN."}, "notes": ["The spectrum is that of independent particles, without local fields or spin–orbit coupling. The free electrons' damping isn't calculated, but taken as 0.1 eV. The transitions between bands are smeared by 0.1 eV, and their lifetimes, which would smooth peaks and dips, are left out.", "A reflectance is a flat surface's at normal incidence, and the colour is that of its mirror reflection in daylight. They and ε are means over polarisations. The film is free-standing and has that mean ε, and the sunlight is AM1.5G. The sphere is far smaller than the wavelength, and a value for a range is a mean over photon energy. The dip is the lowest clear local minimum from 390 to 750 nm, and its place is only rough.", "r²SCAN puts the filled d bands of Au too high, so any transitions from them begin too low, in a true metal by some tenths of an eV.", "The lowest plasmon is taken as the first energy at which ε₁ rises through zero with an ε₂ under 2, or under 5 if that zero is sharp. The strongest peak of energy loss can lie far higher. Over 8 eV ε₁ often grazes zero, so the plasmon can be many eV wide, and another zero could have counted. Its energy hasn't been tested against measurement."], "structure": {"cell": {"a": 3.388, "c": 16.714}, "sites": [["Sc", "1a", 0, 0, 0], ["Sc", "2g", 0, 0, 0.2018], ["Sc", "2g", 0, 0, 0.4027], ["Au", "2h", 0.5, 0.5, 0.1019], ["Au", "2h", 0.5, 0.5, 0.3051], ["Zn", "1d", 0.5, 0.5, 0.5]], "relaxed_in": "r²SCAN", "starting_structure": "a calculated one from the Alexandria database"}, "values": {"unscreened_plasma_energy_of_free_electrons_eV": 4.84, "least_unscreened_plasma_energy_over_polarisations_eV": 3.93, "polarisation_of_plasmon_and_onset": "across c", "lowest_plasmon_eV": 12.25, "interband_onset_eV": null, "reflectance_percent": {"450 nm": 32, "550 nm": 34, "633 nm": 46, "650 nm": 48}, "permittivity_at_633_nm": {"ε1": -2.5, "ε2": 7.6}, "dip_in_reflectance": {"wavelength_nm": 500, "reflectance_percent": 30}, "interband_ε2": {"0.5 eV": 82, "0.75 eV": 32, "1 eV": 15, "1.25 eV": 9.3, "1.5 eV": 9.1, "2 eV": 7.1, "3 eV": 8.1, "5 eV": 7.6}, "plasmonic_quality_−ε1/ε2_at_633_nm": 0.33, "colour_CIELAB": {"L*": 66, "a*": 10, "b*": 6, "C*": 11}, "sunlight_absorbed_by_an_opaque_piece_percent": 43, "daylight_through_a_10_nm_film_percent": 52, "width_of_hyperbolic_range_eV": 0.0, "absorption_of_a_small_sphere_in_water_um2_per_um3": {"400 to 700 nm": 24, "700 to 1350 nm": 9.3}, "mean_interband_ε2_from_800_to_2500_nm": 24}, "ground_state": {"method": "r²SCAN", "program": "dft", "energy_above_hull_meV_per_atom": 6, "magnetic_order": "none"}, "notes_on_the_results": {"notes": ["The free electrons' plasma energy is 4.84 eV (5.2 across c and 3.9 along c). The plasmon is given for light polarised across c, where the crystal conducts best. That polarisation's ε₁ first rises through zero at 2.22 eV, but with an ε₂ of 6.4 that is too damped to count as a plasmon. The lowest zero that is sharp, or has little loss, is the plasmon at 12.25 eV.", "Up to 8 eV, the mean ε₂ of the transitions between bands has a local peak of 14 at 5.7 eV. For light polarised across c, the ε₂ of the transitions between bands is already over 1 at 0.3 eV, the lowest energy that is looked at, so no onset is given. A clear window, in which it stays under 1 just above the plasmon, is looked for only where the plasmon lies under 5 eV.", "Between 0.5 and 5 eV, a small sphere of it in water absorbs with its most prominent peak at 2.13 eV, where its cross-section for each volume is 29 μm² per μm³ and ε is −0.96 + 6.8i. By 5 eV that cross-section has risen further, to 38. The sphere's plasmon needs ε₁ near −3.5 and a small ε₂."]}, "run_times": {"this_property": ["r²SCAN single point with independent-particle optics (10 atoms, 324 k-points, 162-point k-mesh for the optics, 157 bands, k·p interpolation between the k-points): 83 s on 4 vCPUs (AMD EPYC)."]}}